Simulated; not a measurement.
{"material": "amorphous SiO₂/largely crystalline HfO₂ with an oxide layer of 50% La and 50% Na", "family": "dipole layers between amorphous silica and largely crystalline hafnia", "design": {"dopant": "Na", "codopant": "La", "share": 50}, "added_cations_1e14_per_cm2": {"La": 3.63, "Na": 3.63}, "method": "Learned potentials made this structure. NEP89 quenched the two films, and PET-MAD relaxed them, and then, with every mass set to 25 u, melted the middle of the stack at 5000 K, held it at 3200 K for 4.5 ps, cooled it to 1400 K in 9 ps and then to 100 K, and relaxed it. r²SCAN at 500 eV (PAW, Γ point, dipole correction) then relaxed it for up to 12 steps, towards 0.12 eV/Å. Atoms tagged 0 stayed where the potentials put them, and those tagged 2 moved as one body. The undoped stacks' and crystalline oxides' values were calculated beforehand in the DFT code, with the same PAW files. A threshold shift is the vacuum step of a blank, which is the same stack with a layer of HfO₂, less this stack's.", "check_against_measurements": "This method missed its check: for six elements, differences between mean shifts were 0.32 V off, where 0.25 was allowed and predicting no change gives 0.44. That supports a large change's direction, and not its size. The other quantities are unchecked. No measured shift was compared for Na.", "limits": "There is no silicon channel, gate metal or fixed charge, and the layer was put at the interface by hand. The potentials have no explicit long-range electrostatics. PET-MAD's energies favour large dipoles more than r²SCAN's do, so it probably exaggerates differences between layers. The slab's free faces can set its gap. The melt's height is fixed by an assumed volume for each oxide, which the added thickness mostly repeats.", "note": "This is one small glass. Its step scatters from glass to glass by 0.6 to 1.2 V, depending on the layer, so only the mean of many is a prediction. A state's shares are as the DFT code divides it among the atoms, and another division would give other shares.", "zero_of_the_shifts": "The blank only adds HfO₂ to HfO₂, which should shift nothing, yet its vacuum step lies 0.26 ± 0.05 V from that of the stack with no layer, for an unknown cause. So the zero of these shifts is unsure by about that much, and those from the blank were mostly more negative than the measured ones.", "threshold_shift_of_all_cells_V": {"mean": -1.167, "standard_error": 0.083, "cells": 125, "mean_from_the_stack_with_no_layer": -0.897}, "r2SCAN": {"vacuum_step_hafnia_less_silica_eV": 1.156, "slab_gap_eV": 2.679, "highest_filled_state_shares": {"O": 0.95, "Si": 0.0, "Hf": 0.05, "Na": 0.0, "La": 0.0}, "lowest_empty_state_shares": {"O": 0.63, "Si": 0.18, "Hf": 0.01, "Na": 0.07, "La": 0.11}, "threshold_shift_V": -3.079, "largest_force_left_eV_per_angstrom": 0.872, "dopants": {"La": {"effective_coordination_number": 4.82, "oxygen_bond_angstrom": 2.411, "share_of_its_oxygens_on_Si": 0.42, "share_of_its_oxygens_on_Hf": 0.63}, "Na": {"effective_coordination_number": 4.43, "oxygen_bond_angstrom": 2.403, "share_of_its_oxygens_on_Si": 0.68, "share_of_its_oxygens_on_Hf": 0.47}}, "Si_O_Si_bridges": 42, "oxygens_on_one_Si": 12, "O_O_bonds": 0}, "structure_from_the_learned_potentials": {"cell_angstrom": [10.5, 10.5, 29.0], "elements": "O O O O O Si O Si O O O O Si O Si O Si O Si O O O O Si O Si Si Si O Si O O O Si O Si Si O Si Si O O Si O O Si O Si O O O O O O O Si Si O O O O Si O O O O O O Si O O Si O O O O Hf O Hf Hf Hf Hf O O O O O O O Hf O O O O O O Hf O Hf Hf O O O O O O Hf O O O O Hf O Hf O O O Hf O Hf O O O O Hf O O O O O Hf Hf Hf O O Hf Hf O O Hf O Hf Hf Hf O Na La O La O O Na O La O La Na O O Na", "tags": "1110100010101001100111111110100100011111110100100011001110100000010000101121112222212122212111212212111121221121212122222211221222121111121121121111111111111111", "positions_angstrom": [[4.57, 0.287, 10.746], [2.906, 7.623, 10.049], [6.478, 5.226, 11.023], [7.817, 4.798, 8.127], [7.832, 3.284, 11.966], [1.522, 1.25, 6.376], [5.402, 3.393, 7.87], [4.64, 0.647, 6.507], [3.466, 8.168, 12.631], [2.52, 8.545, 5.556], [4.077, 4.475, 9.917], [1.077, 5.396, 6.857], [5.709, 0.46, 9.57], [9.558, 6.74, 8.088], [8.636, 4.002, 6.971], [9.687, 0.946, 9.596], [3.986, 7.405, 11.32], [3.071, 0.876, 6.262], [10.462, 2.067, 8.729], [2.25, 9.446, 14.613], [0.745, 8.274, 12.632], [7.641, 7.098, 9.553], [2.224, 10.37, 12.174], [7.967, 4.887, 11.645], [10.094, 10.239, 14.477], [9.152, 0.584, 15.537], [6.216, 0.846, 14.523], [1.106, 8.886, 6.273], [5.186, 10.068, 14.597], [4.436, 5.568, 5.875], [0.708, 10.421, 5.813], [0.597, 3.14, 9.814], [4.964, 9.688, 5.874], [10.241, 6.297, 6.669], [1.336, 2.779, 5.77], [2.13, 8.972, 13.067], [4.976, 4.683, 11.265], [7.644, 0.146, 15.037], [2.982, 0.523, 10.884], [6.523, 2.307, 11.79], [4.078, 5.872, 11.896], [9.102, 5.121, 10.426], [2.011, 4.146, 6.403], [0.215, 1.836, 12.213], [1.316, 8.785, 7.9], [4.153, 4.334, 8.355], [1.291, 4.305, 12.022], [5.995, 3.208, 6.346], [0.04, 7.7, 5.891], [4.352, 5.691, 7.496], [6.634, 9.632, 9.476], [9.426, 2.177, 15.548], [7.597, 3.036, 6.24], [9.241, 5.176, 6.001], [2.462, 10.17, 9.598], [1.113, 2.857, 11.352], [6.969, 8.308, 10.4], [9.753, 3.099, 7.712], [5.476, 7.861, 10.942], [5.626, 4.54, 5.481], [3.855, 8.33, 7.795], [4.02, 8.399, 6.165], [4.667, 7.1, 5.429], [5.421, 1.825, 5.742], [1.115, 1.322, 7.921], [6.559, 1.69, 10.261], [2.792, 3.655, 7.756], [5.012, 0.698, 8.091], [2.661, 8.774, 8.817], [3.067, 4.83, 5.361], [5.176, 3.255, 12.001], [8.626, 5.834, 9.056], [0.556, 2.534, 18.326], [5.733, 5.632, 19.979], [2.228, 1.983, 23.638], [9.728, 10.494, 16.965], [0.428, 8.883, 15.93], [1.193, 7.094, 15.349], [7.478, 8.381, 23.211], [2.226, 5.794, 22.116], [0.477, 8.382, 23.214], [0.478, 3.13, 23.213], [7.478, 6.908, 21.823], [9.009, 3.09, 19.953], [0.477, 9.632, 21.629], [2.563, 2.068, 11.0], [0.478, 1.659, 21.823], [5.728, 7.236, 23.637], [0.478, 4.382, 21.63], [5.601, 6.767, 17.054], [9.225, 9.675, 23.584], [3.58, 2.638, 18.646], [5.573, 8.704, 17.125], [10.382, 7.76, 17.607], [9.226, 1.983, 23.637], [9.088, 7.634, 15.393], [3.978, 8.381, 23.214], [7.476, 1.658, 21.823], [5.582, 1.512, 18.39], [5.726, 5.794, 22.115], [9.755, 4.927, 15.359], [1.932, 0.346, 19.75], [4.062, 5.413, 17.663], [9.393, 0.182, 19.888], [2.227, 7.234, 23.639], [2.192, 5.118, 19.899], [5.726, 0.545, 22.112], [9.227, 7.234, 23.638], [3.731, 7.366, 16.066], [4.126, 0.583, 17.211], [3.975, 4.38, 21.632], [2.299, 1.175, 17.994], [7.477, 9.632, 21.627], [3.952, 9.392, 16.103], [3.975, 9.631, 21.63], [6.02, 3.459, 18.824], [2.225, 9.676, 23.587], [2.226, 0.546, 22.114], [0.477, 6.909, 21.824], [9.227, 0.546, 22.112], [5.727, 1.985, 23.638], [5.726, 4.426, 23.589], [1.741, 1.969, 16.148], [9.36, 5.728, 19.917], [7.477, 3.13, 23.214], [3.977, 1.658, 21.824], [6.315, 6.405, 15.298], [3.977, 6.907, 21.827], [7.475, 4.381, 21.63], [2.224, 4.425, 23.59], [7.565, 4.647, 19.427], [9.227, 5.795, 22.114], [9.116, 1.594, 18.63], [1.941, 9.617, 17.179], [7.437, 6.18, 17.86], [0.346, 3.438, 16.37], [4.117, 4.422, 19.486], [9.226, 4.424, 23.586], [7.433, 1.429, 17.684], [0.244, 4.313, 19.53], [5.728, 9.676, 23.586], [2.346, 5.972, 16.547], [9.295, 6.182, 16.946], [3.977, 3.13, 23.214], [0.752, 5.211, 17.631], [3.801, 2.975, 15.708], [0.509, 9.053, 19.476], [7.896, 8.773, 11.65], [7.323, 7.928, 14.072], [6.573, 1.145, 12.901], [8.992, 4.147, 17.711], [7.528, 3.484, 15.911], [5.691, 0.653, 20.007], [9.807, 10.345, 11.576], [8.39, 5.854, 12.839], [0.279, 5.872, 13.543], [1.391, 1.186, 14.091], [5.799, 2.166, 15.27], [2.0, 4.474, 15.373], [1.546, 5.314, 9.905]]}, "structure_after_r2SCAN": {"cell_angstrom": [10.5, 10.5, 29.0], "elements": "O O O O O Si O Si O O O O Si O Si O Si O Si O O O O Si O Si Si Si O Si O O O Si O Si Si O Si Si O O Si O O Si O Si O O O O O O O Si Si O O O O Si O O O O O O Si O O Si O O O O Hf O Hf Hf Hf Hf O O O O O O O Hf O O O O O O Hf O Hf Hf O O O O O O Hf O O O O Hf O Hf O O O Hf O Hf O O O O Hf O O O O O Hf Hf Hf O O Hf Hf O O Hf O Hf Hf Hf O Na La O La O O Na O La O La Na O O Na", "tags": "1110100010101001100111111110100100011111110100100011001110100000010000101121112222212122212111212212111121221121212122222211221222121111121121121111111111111111", "positions_angstrom": [[4.681, 0.346, 10.707], [2.857, 7.587, 10.006], [6.518, 5.221, 10.923], [7.817, 4.798, 8.127], [7.902, 3.308, 11.863], [1.522, 1.25, 6.376], [5.402, 3.393, 7.87], [4.64, 0.647, 6.507], [3.473, 8.146, 12.526], [2.52, 8.545, 5.556], [4.084, 4.507, 9.903], [1.077, 5.396, 6.857], [5.794, 0.484, 9.52], [9.558, 6.74, 8.088], [8.636, 4.002, 6.971], [9.676, 0.975, 9.599], [3.996, 7.376, 11.231], [3.071, 0.876, 6.262], [10.462, 2.067, 8.729], [2.319, 9.498, 14.416], [0.751, 8.429, 12.373], [7.658, 7.109, 9.525], [2.376, 10.444, 12.08], [7.993, 4.916, 11.601], [10.117, 10.223, 14.202], [9.137, 0.484, 15.305], [6.23, 0.794, 14.213], [1.106, 8.886, 6.273], [5.18, 10.054, 14.144], [4.436, 5.568, 5.875], [0.708, 10.421, 5.813], [0.632, 3.174, 9.737], [4.964, 9.688, 5.874], [10.241, 6.297, 6.669], [1.336, 2.779, 5.77], [2.16, 9.02, 12.868], [5.023, 4.688, 11.224], [7.648, 0.079, 14.74], [3.092, 0.58, 10.789], [6.604, 2.346, 11.623], [4.163, 5.882, 11.885], [9.156, 5.146, 10.404], [2.011, 4.146, 6.403], [0.342, 1.875, 12.119], [1.316, 8.785, 7.9], [4.153, 4.334, 8.355], [1.44, 4.349, 11.862], [5.995, 3.208, 6.346], [0.04, 7.7, 5.891], [4.352, 5.691, 7.496], [6.717, 9.659, 9.426], [9.477, 2.064, 15.334], [7.597, 3.036, 6.24], [9.241, 5.176, 6.001], [2.586, 10.2, 9.516], [1.223, 2.888, 11.243], [6.967, 8.318, 10.365], [9.753, 3.099, 7.712], [5.43, 7.861, 10.736], [5.626, 4.54, 5.481], [3.855, 8.33, 7.795], [4.02, 8.399, 6.165], [4.667, 7.1, 5.429], [5.421, 1.825, 5.742], [1.115, 1.322, 7.921], [6.628, 1.783, 10.077], [2.792, 3.655, 7.756], [5.012, 0.698, 8.091], [2.661, 8.774, 8.817], [3.067, 4.83, 5.361], [5.243, 3.244, 11.912], [8.626, 5.834, 9.056], [0.533, 2.37, 17.949], [5.696, 5.602, 19.521], [2.253, 1.922, 23.24], [9.661, 10.276, 16.686], [0.532, 8.831, 15.6], [1.48, 7.181, 14.823], [7.503, 8.32, 22.813], [2.252, 5.734, 21.718], [0.503, 8.321, 22.816], [0.503, 3.069, 22.815], [7.503, 6.847, 21.425], [9.013, 2.99, 19.604], [0.502, 9.571, 21.231], [2.661, 2.119, 10.831], [0.503, 1.598, 21.425], [5.754, 7.175, 23.239], [0.503, 4.321, 21.233], [5.558, 6.602, 16.866], [9.251, 9.614, 23.186], [3.67, 2.532, 18.299], [5.896, 8.459, 16.109], [11.054, 7.358, 17.204], [9.252, 1.922, 23.239], [9.179, 7.607, 15.349], [4.004, 8.32, 22.816], [7.502, 1.597, 21.425], [5.628, 1.481, 17.988], [5.752, 5.733, 21.717], [9.748, 4.929, 15.15], [1.991, 0.336, 19.434], [3.948, 5.208, 17.204], [9.393, 0.129, 19.509], [2.252, 7.173, 23.241], [2.219, 5.054, 19.493], [5.752, 0.484, 21.715], [9.253, 7.173, 23.241], [3.596, 7.589, 16.604], [4.21, 0.338, 16.978], [4.001, 4.319, 21.234], [2.346, 1.131, 17.666], [7.502, 9.57, 21.229], [4.048, 9.366, 15.746], [4.001, 9.57, 21.232], [6.064, 3.443, 18.35], [2.25, 9.615, 23.189], [2.252, 0.484, 21.716], [0.503, 6.848, 21.426], [9.253, 0.485, 21.714], [5.752, 1.924, 23.24], [5.752, 4.365, 23.191], [1.936, 2.057, 15.828], [9.424, 5.641, 19.477], [7.502, 3.069, 22.816], [4.003, 1.597, 21.426], [6.125, 6.014, 15.157], [4.002, 6.846, 21.429], [7.5, 4.32, 21.232], [2.25, 4.364, 23.192], [7.563, 4.582, 19.068], [9.253, 5.734, 21.716], [9.09, 1.522, 18.246], [1.794, 9.77, 16.892], [7.465, 6.221, 17.596], [0.438, 3.373, 16.029], [4.112, 4.346, 19.091], [9.252, 4.363, 23.189], [7.451, 1.334, 17.228], [0.243, 4.131, 19.227], [5.753, 9.615, 23.188], [2.147, 6.11, 16.448], [9.352, 6.043, 16.8], [4.003, 3.069, 22.817], [0.722, 4.93, 17.376], [3.918, 3.405, 15.433], [0.537, 9.066, 19.064], [7.812, 8.756, 11.665], [7.226, 7.856, 14.174], [6.73, 1.119, 12.64], [8.868, 4.054, 17.39], [7.495, 3.447, 15.602], [5.799, 0.646, 19.599], [9.684, 10.387, 11.676], [8.383, 5.867, 12.794], [0.338, 5.848, 13.358], [1.58, 1.186, 13.889], [5.758, 2.094, 14.972], [1.899, 4.63, 15.113], [1.461, 5.365, 9.798]]}, "run_times": ["melt and quench of 2 cells with the learned potential PET-MAD, 64 runs (160 atoms): 2,275 to 6,032 s each on 4 vCPUs (AMD EPYC, Intel Xeon).", "r²SCAN relaxation, 125 runs (160 atoms): 146 to 963 s each on 16 vCPUs (AMD EPYC, Intel Xeon).", "HSE06 single point, 4 runs (160 atoms): 442 to 851 s each on 16 vCPUs (AMD EPYC, Intel Xeon)."]}